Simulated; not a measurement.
{"formula": "Ca7Au3", "space_group": "Pbca", "property": "relaxed structure and formation energy", "method": {"name": "r²SCAN", "program": "dft", "known_error": "On alloys and other crystals with few anions or none in our tests, it missed measured formation enthalpies by 0.05 eV per atom and volumes by 1.5% on average. Its competing phases and elements may have used any of our builds. Put on one zero, their energies agreed within 0.13 meV per atom in nine of ten, but about one magnetic run in fifty ended in another state."}, "notes": ["A learned potential took the relaxation's first steps, and DFT finished it. No distortion of lower symmetry was looked for, except any that an order of spins or orbitals brings, so the crystal may be unstable against one.", "The values with spin–orbit coupling rest on a further run, with no atom moved. All the others leave it out.", "The hull is built from a list of measured and predicted phases of these elements, in the same method. Most of those were relaxed by a learned potential and then loosely by DFT, which in a few left the potential's cell as it was.", "In our tests the cohesive energies of 22 transition metals missed by 0.4 eV per atom on average, and a compound carries its elements' errors in proportion.", "The states at the Fermi level are averaged over about 0.1 eV.", "A label such as Ca1 counts that element's sites, in the structure's order.", "The formation energy is relative to fcc Ca and fcc Au."], "structure": {"cell": {"a": 6.728, "b": 20.609, "c": 18.022}, "sites": [["Ca", "8c", 0.0417, 0.2157, 0.1846], ["Ca", "8c", 0.0444, 0.125, 0.3746], ["Ca", "8c", 0.0599, 0.0294, 0.1891], ["Ca", "8c", 0.2149, 0.2157, 0.9778], ["Ca", "8c", 0.2408, 0.1275, 0.5823], ["Ca", "8c", 0.2509, 0.6271, 0.7873], ["Ca", "8c", 0.248, 0.0274, 0.9776], ["Au", "8c", 0.0262, 0.0207, 0.656], ["Au", "8c", 0.039, 0.7316, 0.6613], ["Au", "8c", 0.0386, 0.6164, 0.4401]], "relaxed_in": "r²SCAN", "before_relaxation": {"source": "a measured one from the Crystallography Open Database", "space_group": "Pbca", "cell": {"a": 6.665, "b": 20.742, "c": 18.036}, "sites": [["Ca", "8c", 0.04, 0.2174, 0.1839], ["Ca", "8c", 0.042, 0.1246, 0.3743], ["Ca", "8c", 0.052, 0.0301, 0.1873], ["Ca", "8c", 0.234, 0.2168, 0.9781], ["Ca", "8c", 0.245, 0.1273, 0.5825], ["Ca", "8c", 0.248, 0.6267, 0.7908], ["Ca", "8c", 0.249, 0.0276, 0.979], ["Au", "8c", 0.0278, 0.019, 0.6547], ["Au", "8c", 0.0292, 0.732, 0.6596], ["Au", "8c", 0.0306, 0.6195, 0.4398]]}}, "values": {"formation_energy_eV_per_atom": -0.594, "energy_above_hull_meV_per_atom": 0, "cohesive_energy_eV_per_atom": 3.08, "band_gap_eV": 0.0, "states_at_fermi_level_per_eV_per_atom": 0.64, "unenhanced_sommerfeld_coefficient_mJ_per_K2_per_mol_of_atoms": 1.5, "density_g_per_cm3": 4.63, "volume_Å3_per_atom": 31.23, "magnetic_order": "none", "formation_energy_with_spin_orbit_eV_per_atom": -0.604, "band_gap_with_spin_orbit_eV": 0.0, "states_at_fermi_level_with_spin_orbit_per_eV_per_atom": 0.66, "dimensions_of_bonding": 3, "is_polar": false, "nearest_neighbours_Å": {"Ca–Au": 2.95}, "neighbours": {"Ca1": "3 Au (1 at 3.03, 1 at 3.05 and 1 at 3.09 Å) and 11 Ca at 3.82 to 4.11 Å [1 more Au at 4.08 Å]", "Ca2": "3 Au (1 at 3.05, 1 at 3.08 and 1 at 3.09 Å) and 10 Ca at 3.88 to 4.01 Å", "Ca3": "3 Au (1 at 3.01 and 2 at 3.03 Å) and 10 Ca at 3.83 to 4.02 Å", "Ca4": "4 Au (2 at 3.05, 1 at 3.86 and 1 at 3.89 Å, the nearest two 99° apart) and 10 Ca at 3.74 to 3.94 Å", "Ca5": "3 Au (1 at 2.95 and 2 at 2.97 Å) and 4 Ca at 3.70 to 3.83 Å", "Ca6": "4 Au (2 at 3.04 to 3.05 and 2 at 3.44 to 3.56 Å, the nearest two 143° apart) and 11 Ca at 3.62 to 4.15 Å", "Ca7": "4 Au (2 at 3.05, 1 at 3.35 and 1 at 3.69 Å) and 11 Ca at 3.61 to 4.13 Å", "Au1": "8 Ca (6 at 2.95 to 3.09 and 2 at 3.56 to 3.69 Å)", "Au2 and Au3": "8 Ca (7 at 2.97 to 3.44 and 1 at 3.86 to 3.89 Å)"}, "lowest_mixture_of_other_formulas": [{"formula": "Ca5Au2", "space_group": "C2/c", "share_of_atoms": 0.84, "formation_energy_eV_per_atom": -0.573, "structure_is_from": "the Materials Project"}, {"formula": "Ca5Au3", "space_group": "I4/mcm", "share_of_atoms": 0.16, "formation_energy_eV_per_atom": -0.71, "structure_is_from": "the Materials Project"}], "energy_above_that_mixture_meV_per_atom": 0}, "measured": ["Measured at an unlisted temperature: a = 6.665 Å, b = 20.742 Å and c = 18.036 Å (Fornasini and Merlo, Journal of Solid State Chemistry, 1985; COD 1510484). The relaxed volume is 0.2% larger. In the measured cell, the relaxed fractional coordinates put every atom within 0.13 Å of its measured place.", "Measured: volume 31.17 Å³/atom (diffraction)."], "notes_on_the_results": {"notes": ["Another structure of this formula, one built by analogy with a form of Sr₇Pt₃, in space group Pnma, lies 2 meV per atom below the crystal, which counts as a tie, and has nearly the same volume.", "The relaxed crystal is itself among the listed phases, one from the Materials Project, and the Materials Project or the COD lists a sample in its space group.", "No lower state came from starting with parallel or opposed spins. The first, coarse run had moments, which died in the relaxation."]}, "run_times": {"relaxation_and_ground_state": ["The learned potential PET-MAD, first guess at the structure, which DFT may not use (80 atoms): 14 s on 4 vCPUs (AMD EPYC).", "r²SCAN single point, 4 runs (80 atoms): from 1.9 min (20 k-points, light settings) to 9.4 min (4 k-points, spin-polarised) on 4 vCPUs, summing to 23 min.", "r²SCAN single point, 7 runs (80 atoms, 12 k-points, spin-polarised, light settings): 8 to 11 s each on one H100 GPU, summing to 70 s.", "r²SCAN single point, 6 runs (spin-polarised, light settings): from 3.2 min (80 atoms, 12 k-points) to 11 min (160 atoms, 10 k-points) on 16 vCPUs (Intel Xeon), summing to 30 min.", "r²SCAN relaxation (80 atoms, 20 k-points, spin-polarised, 4 steps): 16 s on one H100 GPU.", "r²SCAN single point with band energies (80 atoms, 20 k-points, bands at 36 k-points): 8 s on one H100 GPU.", "r²SCAN single point with density of states (80 atoms, 12 k-points, 96-point k-mesh for the density of states): 8 s on one H100 GPU.", "r²SCAN+SOC single point with density of states (80 atoms, 12 k-points, 96-point k-mesh for the density of states): 20 s on one H100 GPU.", "Together these used 9.7 vCPU-hours and 2.0 min of an H100."]}}